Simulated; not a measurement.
{"material": "amorphous Ti₆₂Hf₃₀Ta₈ oxide", "nominal_atomic_percent": {"Hf": 9.87, "O": 67.11, "Ta": 2.63, "Ti": 20.39}, "how_its_cells_were_made": "The learned potential PET-MAD-S 1.6 cooled 6 melts of about 99 atoms (starting temperature 3600 to 4400 K) at 79 to 96 K/ps, with its pressure corrected to DFT's, to 45% of their starting temperature, and then to 300 K in a few ps. VASP, in r²SCAN+rVV10 without spin, then relaxed each glass's atoms and volume at 0 K. Springs kept the hot anions from pairing. So fast a quench leaves more disorder than a real glass has, and the composition may really crystallise or unmix.", "cell": "Number 4 of 6. One cell's values scatter about the glass's.", "atoms_in_the_cell": {"Hf": 10, "O": 65, "Ta": 2, "Ti": 20}, "structure": {"method": "A learned potential's quench, last relaxed in r²SCAN+rVV10 by our DFT code.", "cubic_cell_side_angstrom": 10.449, "positions_angstrom": {"Hf": [[2.01, 7.41, 0.98], [4.87, 2.17, 4.18], [4.16, 4.79, 1.7], [5.31, 9.59, 6.06], [8.01, 7.7, 6.75], [7.72, 1.53, 6.51], [4.73, 4.55, 7.12], [5.06, 7.12, 9.25], [6.54, 9.91, 8.93], [1.12, 4.0, 2.61]], "O": [[8.26, 1.58, 1.0], [2.46, 5.83, 2.49], [4.95, 3.93, 3.23], [4.83, 3.41, 0.27], [1.07, 6.39, 7.87], [0.29, 4.45, 0.76], [2.05, 8.71, 7.61], [7.08, 7.16, 2.57], [1.83, 0.54, 3.25], [1.77, 3.56, 9.03], [4.25, 2.91, 5.94], [2.86, 5.06, 6.18], [8.3, 5.62, 7.18], [5.01, 6.47, 0.81], [7.88, 5.26, 3.99], [6.5, 3.13, 7.3], [6.22, 0.95, 5.25], [9.62, 8.53, 7.46], [0.12, 3.95, 6.83], [1.69, 8.13, 2.96], [5.81, 5.44, 5.78], [2.28, 1.06, 8.46], [8.84, 1.08, 4.26], [5.18, 8.62, 7.85], [8.38, 3.25, 5.39], [9.7, 1.37, 7.11], [5.83, 0.99, 10.31], [5.76, 8.71, 0.04], [4.21, 2.88, 8.44], [5.86, 5.2, 8.8], [10.01, 6.68, 2.57], [8.29, 9.66, 9.93], [10.34, 2.38, 2.81], [4.76, 6.53, 3.35], [8.08, 6.08, 0.34], [9.93, 10.17, 1.78], [3.78, 0.44, 5.44], [7.18, 7.34, 8.61], [7.47, 3.64, 9.93], [0.28, 4.62, 4.41], [5.0, 0.52, 7.71], [10.24, 9.3, 4.43], [9.54, 4.61, 9.17], [6.67, 9.73, 2.22], [1.9, 9.48, 0.97], [4.61, 1.04, 2.49], [6.78, 2.26, 3.09], [1.78, 2.18, 6.39], [7.32, 9.76, 6.94], [3.22, 8.23, 9.89], [3.19, 0.87, 0.33], [7.42, 1.32, 8.53], [9.38, 6.84, 5.36], [8.6, 4.0, 1.99], [1.67, 6.98, 5.09], [3.84, 6.33, 7.87], [10.16, 1.98, 9.8], [2.42, 3.23, 3.95], [2.61, 3.37, 1.3], [6.61, 7.95, 5.23], [0.44, 7.15, 10.21], [4.04, 8.77, 2.52], [0.54, 9.84, 9.46], [2.59, 5.69, 10.37], [3.84, 8.06, 5.48]], "Ta": [[0.97, 5.22, 9.45], [6.5, 0.98, 1.63]], "Ti": [[3.56, 1.46, 6.99], [3.03, 10.42, 2.13], [2.61, 7.14, 6.75], [8.43, 5.92, 2.14], [5.67, 8.05, 1.76], [0.5, 8.18, 8.5], [1.71, 3.83, 5.53], [8.54, 2.78, 3.56], [9.27, 4.89, 5.77], [0.15, 7.61, 4.12], [10.37, 0.4, 3.37], [6.15, 2.65, 9.05], [2.42, 9.96, 9.64], [7.75, 5.47, 9.09], [3.21, 2.64, 10.13], [9.17, 3.35, 0.25], [6.34, 6.31, 4.33], [0.55, 2.24, 7.84], [9.52, 0.27, 0.09], [3.14, 7.39, 3.84]]}}, "density": {"method": "The volume that VASP's r²SCAN+rVV10 gave after the learned potential's quench.", "known_error": "It was 4% from the measured density (root mean square) in 45 oxide glasses and dense films.", "g_per_cm3": 6.03}, "thermal_conductivity": {"method": "Calculated by the harmonic theory of Allen and Feldman, in r²SCAN+rVV10 without spin, by our plane-wave PAW DFT code. That relaxed the cell's atoms again at its volume, to 0.003 eV/Å, and found its force constants by perturbation theory, at 500 eV and Γ. They were interpolated to 4×4×4 wavevectors, with the long-ranged forces of the Born charges. A mode's diffusivity sums its couplings to the others by the heat flux, and we gave that sum's delta function a Gaussian's standard deviation of 1.3 meV, which is four spacings of the lower half of the modes. The modes have Bose–Einstein statistics, and the structure is frozen at every temperature. Anharmonicity, the long free paths of sound waves, any electrons' heat and a film's interfaces are left out.", "known_error": "It usually reads low, and it failed its check on films. For about 55 bulk oxide glasses at room temperature, it gave a median 0.8 of the measured value, and 0.65 to 1.1 for eight in ten. About a quarter of those were measured as diffusivities, which we multiplied by our own heat capacities. For 19 oxide and nitride films the median was 0.8 too, but that range was 0.5 to 1.6, and it predicted the changes between one laboratory's films no better than assuming none. In–Zn and In–Ga–Zn oxides read 0.45 to 0.75, and no oxide of Hf or Zr could be checked. Other temperatures are nearly unchecked, and the cold values can be much lower still, as Si₃N₄'s was at 100 K.", "at_300_k_w_per_m_k": 0.93, "along_x_y_and_z_at_300_k_w_per_m_k": [0.899, 0.905, 0.986], "by_temperature_w_per_m_k": {"100 K": 0.414, "150 K": 0.603, "200 K": 0.748, "250 K": 0.853, "300 K": 0.93, "400 K": 1.03, "500 K": 1.08, "600 K": 1.11}}, "dielectric_response": {"method": "Perturbation theory in r²SCAN+rVV10 by our DFT code, on a shifted 2×2×2 mesh, with the ions' part from the harmonic modes at Γ. One soft mode can dominate that part in a cell.", "known_error": "These weren't themselves checked against measurements. In 356 oxide cells both constants were a median 2% above those of a method in VASP, whose static constant erred by about 25% against measured oxides. That one was 1.6 to 1.8 times too high for five of nine films with much La or Zr, and only 0.4 to 0.6 of the four highest measured constants, those of Nb₂O₅, SrTa₂O₆, LaLuO₃ and a bismuth borate.", "electronic_dielectric_constant": 5.09, "static_dielectric_constant": 25.4, "mean_born_charges_e": {"Hf": 5.34, "O": -2.54, "Ta": 5.92, "Ti": 5.0}}, "run_times": ["r²SCAN+rVV10 relaxation, perturbation theory with a field and Allen–Feldman sums in our DFT code (97 atoms): 627 s on 16 vCPUs (AMD EPYC)."]}